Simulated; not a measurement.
{"material": "amorphous Zn₅₇In₄₃ oxide", "family": "amorphous oxide semiconductors", "design": {"base": "In", "second": "Zn", "second_percent": 57, "third": null, "third_percent": 0, "fourth": null, "fourth_percent": 0}, "nominal_atomic_percent": {"In": 19.41, "O": 54.85, "Zn": 25.73}, "method": "The learned potential PET-MAD-S 1.6 cooled 6 melts of about 103 atoms (starting temperature 2900 to 3400 K) at 63 to 75 K/ps, with its pressure corrected to DFT's, to 45% of their starting temperature, and then to 300 K in a few ps. r²SCAN+rVV10 then relaxed each glass's atoms and volume at 0 K. Springs kept the hot anions from pairing. So fast a quench leaves more disorder than a real glass has, and the composition may really crystallise or unmix. VASP then calculated the cells in r²SCAN+rVV10 at one k-point, without spin. A cell counts as relaxed if no force is over 0.15 eV/Å. A learned potential proposes how the ions follow a strain or a field, and directions in which it slides are pinned. That can leave one cell's modulus a fifth too high. The moduli are Voigt's averages, an upper bound. Neighbours are counted within 1.32 times the cation's usual distance to its three nearest anions, and their means are over the cations. The mean bond length averages each kind of bond's median. The formation energy is from the elements' crystals and molecules, whose runs had their own cutoff and k-meshes, with no correction. The electrons' responses are plain r²SCAN's. ε∞ is from our DFT code, by perturbation theory on a 3×3×3 mesh, with the cells as VASP had relaxed them. The ions' part of κ is VASP's, with Born charges from a finite field at one k-point. The spectrum is VASP's, of independent electrons on a 3×3×3 mesh, with the empty bands raised by HSE06's shift. Tauc's line is fitted where α is 30,000 to 200,000 per cm, and no gap is given where it ends well below the cells' lowest transitions. The index is at 633 nm, from our DFT code's ε∞, with that spectrum's dispersion.", "check_against_measurements": {"summary": "Against measurements on dense films and bulk glasses of oxides and oxynitrides, this method's mean error, and its root-mean-square error in a change, were: density 1% low and 5% (45 cases); Young's modulus 18% low and 21% (29 cases); index 1% high and 3% (34 cases); dielectric constant κ 3% low and 37% (76 cases); Tauc gap 13% low and 23% (31 cases, and 1 with no value). Over amorphous materials of all sorts, they were 1% high and 2% for 50 bond lengths, and 1% high and 13% for 53 coordination numbers. No formation energy or thermal conductivity was compared. Those cases had ε∞ from VASP's finite field at one k-point, so the index and κ with our DFT code's ε∞ haven't been compared with measurements.", "properties": {"density": {"bar": "met", "least_change_taken_as_resolved": "12%"}, "Young's modulus": {"bar": "missed, with an error in a change of 21% (23% among films), against a bar of 11% and 64% for predicting no change", "least_change_taken_as_resolved": "26%"}, "refractive index": {"bar": "missed, with an error in a change of 4.1% among films, against a bar of 3.5% and 19% for predicting no change", "least_change_taken_as_resolved": "7%"}, "dielectric constant κ": {"bar": "missed, with an error in a change of 37% (45% among films), against a bar of 15% and 90% for predicting no change", "least_change_taken_as_resolved": "57%"}, "mean bond length": {"bar": "missed, with an error in a change of 2.7% among films, against a bar of 2% and 22% for predicting no change", "least_change_taken_as_resolved": "4%"}, "mean coordination number": {"bar": "missed, with an error in a change of 13% (15% among films), against a bar of 10% and 69% for predicting no change", "least_change_taken_as_resolved": "17%"}}}, "density_g_per_cm3": {"mean": 6.249, "standard_error": 0.059, "cells": 6}, "youngs_modulus_gpa": {"mean": 101.721, "standard_error": 2.122, "cells": 6}, "refractive_index": {"mean": 2.248, "standard_error": 0.008, "cells": 4}, "static_dielectric_constant": {"mean": 15.658, "standard_error": 0.146, "cells": 4}, "mean_coordination": {"mean": 4.719, "standard_error": 0.023, "cells": 6}, "mean_bond_length_angstrom": {"mean": 2.07, "standard_error": 0.003, "cells": 6}, "formation_energy_ev_per_atom": {"mean": -1.642, "standard_error": 0.007, "cells": 6}, "reuss_lower_bound_on_youngs_modulus_gpa": 96.207, "neighbours": {"In": {"O": {"number": 5.433, "median_distance_angstrom": 2.155}}, "O": {"In": {"number": 1.929, "median_distance_angstrom": 2.155}, "Zn": {"number": 1.953, "median_distance_angstrom": 1.987}}, "Zn": {"O": {"number": 4.177, "median_distance_angstrom": 1.987}}}, "notes_on_the_results": {"remarks": ["HSE06's highest filled and lowest empty levels at Γ, which may be a defect's, lie 2.04, 2.03, 1.94, 1.97 eV apart in the cells. It puts the six levels on each side of the gap 1.19 eV further apart, on average, than r²SCAN does.", "No Tauc gap is given, since the fitted line ends below the cells' lowest transitions.", "The cells' own indices are 2.236, 2.262, 2.261, 2.233, and those cells' mean density is 6.291 g/cm³.", "These cells' mean spectrum absorbs at the index's wavelength (α is about 5,000 cm⁻¹), so that figure is the real part."]}, "run_times": ["r²SCAN response to a field in our DFT code, 4 runs (102 to 104 atoms): 32 to 34 s each on one H100."]}